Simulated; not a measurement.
{"title": "Electromigration: the electrons' wind on dissolved Ir as it jumps into a vacancy of Ta", "method": "Plane-wave PAW DFT, at 570 eV with a Fermi–Dirac smearing of 0.1 eV and no spin–orbit coupling, in a cell of 64 sites at the cold lattice. r²SCAN relaxed this named jump's ends, from shaken starts, and its path, by a nudged elastic band of five images, and searched its start and top for lower electronic states. Other routes through the crystal weren't searched here. On a spline through that band, and with no further relaxation, 11 images (half of them by symmetry) gave self-consistent Hamiltonians on 5×5×5 k-points, which the program projected on s, p and d orbitals on 2×2×2. The highest energy is that of a parabola through the top three. The wind is from our own script, and not from that program. It sets each Hamiltonian into the infinite crystal, solves for the scattered waves at the Fermi level (broadened by 0.06 eV) to all orders, fills them as a current would with one relaxation time for all, and sums their work on the atom and its yielding neighbours. Between images it interpolates the Hamiltonians by a cubic, and takes more points of that wherever the force peaks. PBEsol, RPBE and LAK take the same path, scaled to each one's own volume of the crystal, and start from the same spin state. This is a jump in the bulk, whereas atoms in a thin line mostly move along its boundaries and faces. LAK's energies aren't given.", "our tests": "From cells of 64 sites to ones of 108 or 125, r²SCAN's K changed by 1 to 11% for the own atoms of Al, Cu and Mo, by 9 µΩ·cm (over half of a value near zero) for Rh's, and by 40% for Ni in NiAl. From about 100 sites to twice as many, it changed by 7% for that jump and by 4% for one of Al in CuAl2. Twice as many images changed it by 2% or less for Mn in Cu and Nb in Al3Nb, by 3 and 12 µΩ·cm (17% and nearly all, of values near zero) for Ir in IrAl and Rh in RhSi, and by 6 to 48% for Co in Cu, Rh, Ir, W and Co2Si, whose electronic state seems to switch on the way. A band of 11 images changed it by at most 5% in five crooked jumps, and twice the broadening raised Mo's by 11%. On unrelaxed jumps in PBEsol, a rough second route through the program's own linear response gave the force at the top within about 15% in Cu and Al and 35% in Mo. The single relaxation time is untested, and matters most where electrons and holes nearly cancel.", "lab check": "This method missed its lab check. Against 14 firmly measured effective charges times resistivities, nearly all in noble or simple metals, the main method had the wrong sign in 1 (sodium, whose cold cell distorted), and erred by a factor of 1.7 on average, with a wrong sign counted as tenfold. Against 14 less certain ones it had the wrong sign in 4, and the factor was 3.3. In transition metals its sign was wrong in 3 of 4. Most measurements include the direct force, and laboratories differ severalfold. We found none for Ru, Mo, Rh, Ir, W or a compound.", "host": {"formula": "Ta", "structure": "bcc", "space group": "Im-3m (229)", "a, b and c in r²SCAN, Å": [3.305, 3.305, 3.305]}, "jump": {"sites": "from the Ta site to another", "length, Å": 2.86, "in units of a, b and c": [0.5, 0.5, 0.5]}, "result": {"about": "K is the current's work over the whole jump, divided by the jump's length, the charge e and the current density. It's negative where the atom is pushed along the electrons' flow, towards the anode, and K over the metal's resistivity is the wind's part of this jump's effective charge Z*. The field's direct force isn't in it. An element's measured Z* combines all the jumps that carry it through the crystal, and a solute's also has the flow of vacancies around it.", "the wind's coefficient K, in µΩ·cm, for a current along the jump": {"r²SCAN": 67, "PBEsol": 69, "RPBE": 68, "LAK": 39}, "K with the Fermi level 0.05 eV lower and higher, in r²SCAN": [64, 71], "direction": "As calculated, with the current along the jump, the wind pushes it against the electrons' flow in each method, and their range is 49% of their mean. K's real sign may be the opposite, since this method often had the wrong sign against the few, uncertain measurements in transition metals.", "the size of its mean force at 10 MA/cm², in r²SCAN, eV/µm": 0.067, "the highest energy over the start, with no current, eV": {"r²SCAN": 1.56, "PBEsol": 1.5, "RPBE": 1.35}, "rates": {"about": "The common logarithm of (kT/h) exp(−E/kT), per second, for this jump once the vacancy is there, with the highest energy as E. The prefactor is assumed, so it may be a power of ten or two off. In our tests, larger cells changed such barriers by up to 7%, or by up to about 2.5 powers of ten at 105 °C.", "105 °C": {"r²SCAN": -7.9, "PBEsol": -7.1, "RPBE": -5.1}, "400 °C": {"r²SCAN": 1.5, "PBEsol": 1.9, "RPBE": 3.0}}}, "along the path, in r²SCAN": {"the atom's progress along the jump at each image, Å": [-0.08, 0.21, 0.52, 0.84, 1.15, 1.43, 1.71, 2.02, 2.35, 2.65, 2.94], "energy at each image, eV": [0.0, 0.28, 0.95, 1.51, 1.56, 1.48, 1.56, 1.51, 0.95, 0.28, 0.0], "K in each stretch between images, µΩ·cm": [-57, 28, 141, 127, 69, 66, 126, 142, 28, -57], "its nearest atoms in r²SCAN, Å": {"at the start": ["1 Ta at 2.77", "3 Ta at 2.80", "3 Ta at 2.81", "3 Ta at 3.28", "1 Ta at 3.29", "2 Ta at 3.30"], "at the top": ["3 Ta at 2.73", "3 Ta at 2.78", "1 Ta at 3.24", "2 Ta at 3.25"]}, "the whole defect's resistivity, µΩ·cm per at.%": {"by our script, with Ziman's formula, along the jump": {"at the start": 8.31, "at the middle image": 12.0}, "at the start, as a mean over directions": {"by that formula": 8.11, "by the program's own solver, in r²SCAN": 8.01}}}, "series": ["The electrons' wind on dissolved Ir in conductors for wiring", "The electrons' wind on atoms that jump 2.86 Å into a vacancy of Ta"], "structures, in r²SCAN": {"crystal": {"primitive vectors, Å": [[-1.6527, 1.6527, 1.6527], [1.6527, -1.6527, 1.6527], [1.6527, 1.6527, -1.6527]], "atoms, Å": ["Ta 0 0 0"], "supercell, in primitive vectors": [[4, 0, 0], [0, 4, 0], [0, 0, 4]]}, "the jump's two sites, Å": [[0.0, 0.0, 0.0], [1.6527, 1.6527, 1.6527]], "the atom and its nearest at the start, from its first site": ["Ir -0.047 -0.048 -0.047", "Ta -1.645 -1.644 -1.643", "Ta 1.633 -1.634 -1.633", "Ta -1.635 -1.635 1.632", "Ta -1.634 1.632 -1.634", "Ta 1.587 -1.652 1.585", "Ta 1.587 1.585 -1.654", "Ta -1.655 1.586 1.585", "Ta 0.107 3.221 0.106", "Ta 0.106 0.108 3.223", "Ta 3.226 0.107 0.105", "Ta -0.016 -3.342 -0.016", "Ta -0.016 -0.017 -3.342", "Ta -3.343 -0.018 -0.017", "Ta 0.002 -3.291 -3.289", "Ta -3.291 0.001 -3.291", "Ta -3.291 -3.292 0.003", "Ta 0.08 3.226 3.226", "Ta 3.226 0.083 3.228"], "the atom and its nearest at the top, from its first site": ["Ir 0.594 0.59 0.594", "Ta 1.619 -1.719 1.618", "Ta 1.618 1.618 -1.718", "Ta -1.721 1.615 1.615", "Ta 0.066 0.068 3.274", "Ta 3.277 0.068 0.067", "Ta 0.067 3.273 0.067", "Ta 1.609 -1.586 -1.587", "Ta -1.59 -1.589 1.608", "Ta -1.586 1.607 -1.586", "Ta 3.199 0.107 3.2", "Ta 0.106 3.196 3.198", "Ta 3.205 3.203 0.101", "Ta -1.578 -1.577 -1.576", "Ta 0.011 -3.379 0.011", "Ta 0.012 0.011 -3.381", "Ta -3.383 0.01 0.009", "Ta 3.279 3.28 3.276", "Ta 5.036 1.666 1.665", "Ta 1.664 1.665 5.037", "Ta 1.664 5.035 1.662"]}, "run_times": ["r²SCAN relaxation of the perfect crystal (1 atoms): 8 s on 8 vCPUs (AMD EPYC).", "r²SCAN relaxations and nudged elastic band in the DFT code, in which at least one calculation stopped for want of memory (63 atoms): 5,150 s on 16 vCPUs (Intel Xeon 6975P-C).", "r²SCAN relaxations and nudged elastic band in the DFT code (63 atoms): 155 s on one H100.", "r²SCAN single points along a jump, with their models in local orbitals, in the DFT code (63 atoms): 1,128 s on 16 vCPUs (AMD EPYC 9R45).", "PBEsol stresses of the perfect crystal, for its volume, in the DFT code (1 atoms): 8 s on 8 vCPUs (AMD EPYC).", "PBEsol single points along a jump, with their models in local orbitals, in the DFT code (63 atoms): 1,476 s on 16 vCPUs (Intel Xeon 6975P-C).", "RPBE stresses of the perfect crystal, for its volume, in the DFT code (1 atoms): 8 s on 8 vCPUs (AMD EPYC).", "RPBE single points along a jump, with their models in local orbitals, in the DFT code (63 atoms): 2,523 s on 16 vCPUs (AMD EPYC 9755).", "LAK stresses of the perfect crystal, for its volume, in the DFT code (1 atoms): 8 s on 8 vCPUs (AMD EPYC).", "LAK single points along a jump, with their models in local orbitals, in the DFT code (63 atoms): 2,675 s on 16 vCPUs (AMD EPYC 9755).", "r²SCAN residual resistivity in the DFT code (63 atoms): 302 s on 16 vCPUs (Intel Xeon 6975P-C)."]}